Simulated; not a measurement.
{"formula": "Cu5Zn", "space_group": "Amm2", "property": "electric field gradients and quadrupole couplings", "method": {"name": "r²SCAN", "program": "dft", "known_error": "In our tests on 74 crystals, 83 quadrupole couplings of various elements lay typically 10% from the measured ones, and within 25% four times in five, though small ones can be far off."}, "notes": ["The gradients are for atoms at rest. Vzz is the tensor's principal value of largest size. A coupling is the size of eQVzz/h, for the isotope's tabulated quadrupole moment Q (Stone, IAEA, INDC(NDS)-0833, 2021). A site's number counts its element's sites in the structure's order."], "caution": "Some of these results are doubtful; see the notes after them.", "structure": {"cell": {"a": 4.166, "b": 2.566, "c": 13.19}, "sites": [["Cu", "2a", 0, 0, 0], ["Cu", "2a", 0, 0, 0.3304], ["Cu", "2a", 0, 0, 0.6653], ["Cu", "2b", 0.5, 0, 0.1126], ["Cu", "2b", 0.5, 0, 0.7763], ["Zn", "2b", 0.5, 0, 0.4442]], "relaxed_in": "r²SCAN", "starting_structure": "a calculated one from the Alexandria database"}, "values": {"sites": {"Cu1": {"Vzz_1e21_V_per_m2": 1.09, "asymmetry": 0.55, "Vzz_axis": "along a", "isotope": "63Cu", "quadrupole_coupling_size_MHz": 5.79, "highest_NQR_line_MHz": 3.03}, "Cu2": {"Vzz_1e21_V_per_m2": -0.42, "asymmetry": 0.46, "Vzz_axis": "along b (towards a neighbouring Cu)", "isotope": "63Cu", "quadrupole_coupling_size_MHz": 2.26, "highest_NQR_line_MHz": 1.17}, "Cu3": {"Vzz_1e21_V_per_m2": -0.11, "asymmetry": 0.32, "Vzz_axis": "along a", "isotope": "63Cu", "quadrupole_coupling_size_MHz": 0.598, "highest_NQR_line_MHz": 0.304}, "Cu4": {"Vzz_1e21_V_per_m2": -0.61, "asymmetry": 0.8, "Vzz_axis": "along a", "isotope": "63Cu", "quadrupole_coupling_size_MHz": 3.24, "highest_NQR_line_MHz": 1.78}, "Cu5": {"Vzz_1e21_V_per_m2": 1.06, "asymmetry": 0.36, "Vzz_axis": "along c", "isotope": "63Cu", "quadrupole_coupling_size_MHz": 5.64, "highest_NQR_line_MHz": 2.88}, "Zn": {"Vzz_1e21_V_per_m2": 1.15, "asymmetry": 0.21, "isotope": "67Zn", "quadrupole_coupling_size_MHz": 3.39, "highest_NQR_line_MHz": 1.01}}}, "ground_state": {"method": "r²SCAN", "program": "dft", "energy_above_hull_meV_per_atom": 13, "magnetic_order": "none"}, "notes_on_the_results": {"notes": ["At Cu2, a coarser mesh of k-points changes the gradient by 12%.", "At Cu3, a coarser mesh of k-points changes the gradient by 17%.", "At Cu4, a coarser mesh of k-points changes the gradient by 10%.", "At Cu5, a coarser mesh of k-points changes the gradient by 5%.", "By Löwdin's projections, Cu1's d orbitals hold 9.81 electrons, and dxy + dx²−y² − (dxz + dyz)/2 − dz² is 0.00, with z along the axis of Vzz; Cu4's d orbitals hold 9.81 electrons, and dxy + dx²−y² − (dxz + dyz)/2 − dz² is 0.00, with z along the axis of Vzz; Cu5's d orbitals hold 9.81 electrons, and dxy + dx²−y² − (dxz + dyz)/2 − dz² is 0.00, with z along the axis of Vzz. These counts move charge from anions to cations, so they compare only between sites with like neighbours, and to about 0.03 electron. A positive imbalance makes Vzz more positive, but uneven p orbitals, which aren't counted, often outweigh it.", "At Zn, a coarser mesh of k-points may change the gradient by up to a quarter, or by 0.04 × 10²¹ V/m² where it is small.", "The remaining notes are on the crystal's structure and ground state.", "Another structure of this formula, one from Alexandria in space group C2/m, lies 12 meV per atom below the crystal."]}, "run_times": {"this_property": ["r²SCAN single point with electric field gradients (6 atoms, 6,000 k-points): 77 s on 16 vCPUs (Intel Xeon).", "r²SCAN single point with electric field gradients (6 atoms, 2,500 k-points): 92 s on 4 vCPUs (Intel Xeon).", "r²SCAN single point (6 atoms, 1,260 k-points): 83 s on 4 vCPUs (Intel Xeon).", "Together these used 32 vCPU-minutes."]}}